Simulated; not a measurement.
{"formula": "YP5", "space_group": "P2_1/m", "property": "phonon spectrum", "method": {"name": "harmonic phonons by finite displacements in r²SCAN", "program": "The DFT code for the forces and phonopy 4.13 for the interpolation, with our own scripts for the force constants and sums", "known_error": "In our tests of r²SCAN on insulators without moments, the highest optical frequency at Γ, without any longitudinal shift, was typically 1.3% from the measured one (91 crystals) and the entropy at 298 K 1.2% (62), with nine in ten within about 6 and 4%, but one soft polar mode was 30% too low."}, "notes": ["The force constants are from frozen waves at 10 distinct wavevectors, on a superlattice that is at least 10 Å across.", "The LO–TO splitting is from Born charges and ε∞ found by perturbation theory with r²SCAN.", "The sums over the modes are given whether or not the crystal survives to each temperature, and leave out anharmonicity and thermal expansion.", "An instability between the calculated wavevectors could be missed, as could a weak one to a uniform strain.", "The Debye temperature is that of a Debye spectrum with the same mean frequency, and can lie far from the usual one, which rests on the sound waves.", "The dispersion's lines are in the reciprocal axes of the conventional cell, and run from Γ up to the wave that doubles the primitive cell. A point with * is interpolated, which is least sure for the lowest branches, and can make a real mode imaginary. At ζ = 0 the longitudinal modes have their shift for that direction.", "Wavevectors q are in the reciprocal axes of the conventional cell."], "caution": "The crystal's structure or ground state is in some doubt; see the notes after the results.", "values": {"has_imaginary_modes": false, "highest_frequency_cm-1": 506, "optical_frequencies_at_gamma_cm-1": [104, 114, 114, 132, 146, 149, 158, 158, 159, 196, 208, 208, 218, 232, 240, 258, 258, 277, 279, 293, 305, 404, 423, 435, 441, 441, 447, 466, 473, 475, 478, 482, 506], "frequencies_at_zone_boundary_cm-1": {"q = (0, 1/2, 0)": [59, 59, 66, 66, 111, 111, 139, 139, 148, 148, 177, 177, 186, 186, 226, 226, 239, 239, 251, 251, 277, 277, 299, 299, 417, 417, 437, 437, 445, 445, 470, 470, 476, 476, 492, 492], "q = (1/2, 0, 0)": [80, 81, 100, 103, 110, 118, 124, 130, 147, 148, 153, 169, 184, 202, 204, 214, 216, 230, 261, 273, 279, 285, 290, 318, 400, 424, 434, 438, 442, 450, 467, 476, 478, 482, 485, 504], "q = (1/2, 1/2, 0)": [86, 86, 106, 106, 115, 115, 126, 126, 159, 159, 174, 174, 178, 178, 198, 198, 232, 232, 254, 254, 280, 280, 308, 308, 413, 413, 437, 437, 446, 446, 472, 472, 481, 481, 491, 491], "q = (1/2, 0, 1/2)": [88, 93, 104, 110, 111, 115, 118, 142, 149, 161, 169, 170, 189, 199, 203, 230, 232, 248, 263, 263, 271, 287, 291, 298, 407, 419, 432, 442, 442, 453, 467, 473, 475, 481, 482, 490], "q = (0, 0, 1/2)": [90, 100, 102, 109, 131, 133, 135, 139, 146, 151, 163, 171, 182, 191, 197, 221, 242, 245, 249, 254, 284, 290, 293, 299, 406, 419, 430, 445, 446, 447, 465, 475, 476, 481, 482, 493], "q = (1/2, 1/2, 1/2)": [93, 93, 108, 108, 120, 120, 131, 131, 161, 161, 176, 176, 187, 187, 211, 211, 239, 239, 260, 260, 282, 282, 293, 293, 415, 415, 440, 440, 443, 443, 473, 473, 479, 479, 481, 481], "q = (0, 1/2, 1/2)": [98, 98, 114, 114, 129, 129, 140, 140, 148, 148, 166, 166, 196, 196, 206, 206, 240, 240, 256, 256, 276, 276, 299, 299, 415, 415, 438, 438, 445, 445, 471, 471, 479, 479, 483, 483]}, "dispersion_cm-1": {"(ζ, 0, 0)": {"ζ = 0": [0, 0, 0, 104, 114, 114, 132, 148, 149, 158, 159, 172, 197, 208, 208, 218, 232, 240, 258, 259, 277, 279, 293, 305, 404, 423, 435, 441, 441, 447, 466, 473, 475, 480, 482, 506], "ζ = 1/4*": [57, 58, 88, 98, 105, 116, 123, 135, 144, 152, 171, 172, 182, 204, 209, 225, 225, 226, 262, 269, 271, 286, 289, 313, 403, 423, 436, 439, 441, 449, 466, 475, 475, 483, 483, 505], "ζ = 1/2": [80, 81, 100, 103, 110, 118, 124, 130, 147, 148, 153, 169, 184, 202, 204, 214, 216, 230, 261, 273, 279, 285, 290, 318, 400, 424, 434, 438, 442, 450, 467, 476, 478, 482, 485, 504]}, "(0, ζ, 0)": {"ζ = 0": [0, 0, 0, 104, 114, 114, 132, 146, 149, 157, 158, 159, 196, 208, 208, 219, 232, 254, 258, 258, 277, 279, 293, 305, 404, 426, 435, 441, 441, 447, 466, 474, 475, 477, 482, 506], "ζ = 1/4*": [29, 34, 62, 87, 94, 129, 137, 139, 151, 155, 157, 171, 193, 198, 216, 223, 232, 251, 251, 258, 277, 277, 295, 303, 409, 424, 435, 440, 442, 446, 467, 473, 475, 477, 485, 502], "ζ = 1/2": [59, 59, 66, 66, 111, 111, 139, 139, 148, 148, 177, 177, 186, 186, 226, 226, 239, 239, 251, 251, 277, 277, 299, 299, 417, 417, 437, 437, 445, 445, 470, 470, 476, 476, 492, 492]}, "(0, 0, ζ)": {"ζ = 0": [0, 0, 0, 104, 114, 114, 132, 146, 149, 158, 158, 159, 198, 208, 210, 218, 232, 240, 258, 258, 277, 283, 293, 305, 404, 423, 435, 441, 441, 447, 466, 473, 475, 481, 482, 506], "ζ = 1/4*": [55, 59, 93, 105, 122, 123, 136, 142, 148, 153, 154, 158, 196, 203, 204, 225, 233, 241, 255, 264, 273, 288, 292, 300, 405, 421, 432, 443, 445, 447, 468, 471, 476, 480, 483, 500], "ζ = 1/2": [90, 100, 102, 109, 131, 133, 135, 139, 146, 151, 163, 171, 182, 191, 197, 221, 242, 245, 249, 254, 284, 290, 293, 299, 406, 419, 430, 445, 446, 447, 465, 475, 476, 481, 482, 493]}}, "density_of_states": {"bin_width_cm-1": 40, "percent_of_modes": [0, 2, 11, 14, 11, 9, 11, 8, 0, 0, 10, 17, 7]}, "mean_frequency_cm-1": 276, "mean_frequency_by_element_cm-1": {"Y": 143, "P": 302}, "debye_temperature_of_the_mean_frequency_K": 529, "widest_gap_cm-1": 82, "branch_groups": [{"branches": 24, "range_cm-1": [0, 318], "kinetic_energy_percent": {"P": 75, "Y": 25}}, {"branches": 6, "range_cm-1": [400, 453], "kinetic_energy_percent": {"P": 100}}, {"branches": 6, "range_cm-1": [465, 506], "kinetic_energy_percent": {"P": 100}}], "zero_point_energy_meV_per_atom": 51.3, "vibrational_free_energy_meV_per_atom": {"50 K": 51, "100 K": 49, "200 K": 38, "298 K": 17, "600 K": -84, "1000 K": -276}, "vibrational_entropy_J_per_K_mol_atoms": {"50 K": 1.5, "100 K": 6.1, "200 K": 15.9, "298 K": 23.7, "600 K": 39.6, "1000 K": 52.0}, "isochoric_heat_capacity_J_per_K_mol_atoms": {"50 K": 3.7, "100 K": 10.1, "200 K": 17.8, "298 K": 21.1, "600 K": 23.9, "1000 K": 24.5}, "isochoric_specific_heat_at_298_K_J_per_g_K": 0.519, "mean_on_site_force_constant_N_per_m": {"Y": 123, "P": 201}, "rms_displacement_along_one_axis_at_298_K_Å": {"Y": 0.08, "P": 0.084}, "rms_displacement_along_one_axis_at_0_K_Å": {"Y": 0.039, "P": 0.049}, "rms_displacement_by_axis_at_298_K_Å": {"Y": {"a": 0.088, "b": 0.076, "c": 0.075}, "P": {"a": 0.086, "b": 0.081, "c": 0.082}}}, "structure": {"cell": {"a": 4.97, "b": 9.419, "c": 5.367, "beta": 102.24}, "sites": [["Y", "2e", 0.003, 0.25, 0.3475], ["P", "2e", 0.2809, 0.25, 0.8936], ["P", "4f", 0.2881, 0.5287, 0.4035], ["P", "4f", 0.3847, 0.5919, 0.0456]], "relaxed_in": "r²SCAN", "starting_structure": "a calculated one from the Materials Project"}, "ground_state": {"method": "r²SCAN", "program": "dft", "energy_above_hull_meV_per_atom": 0, "magnetic_order": "none"}, "notes_on_the_results": {"notes": ["The optical frequencies at Γ are without the shift of the longitudinal modes, which takes none above the highest.", "The zone's boundary is listed only where a wave doubles the cell. The softest mode there has 62% of its kinetic energy on P and 38% on Y.", "The remaining notes are on the crystal's structure and ground state.", "In r²SCAN, a gap as narrow as this crystal's is often half the real one, or less."]}, "run_times": {"this_property": ["r²SCAN single point, 87 runs: from 8 s (12 atoms, 256 k-points) to 41 s (24 atoms, 128 k-points) on 16 vCPUs (AMD EPYC), summing to 37 min.", "r²SCAN single point, 36 runs (48 atoms, 64 k-points): 32 to 62 s each on 16 vCPUs (AMD EPYC), summing to 29 min.", "r²SCAN DFPT permittivity and Born charges with their ground state (12 atoms, 108 k-points, further k-points of its own for the field's response): 63 s on 16 vCPUs (AMD EPYC).", "phonopy, phonon spectrum and thermal properties from given force constants (12 atoms): 3 s on 4 vCPUs (AMD EPYC).", "phonopy, phonon density of states from given force constants (12 atoms): 2 s on 4 vCPUs (AMD EPYC).", "phonopy, phonon dispersion from given force constants (12 atoms): 1 s on 4 vCPUs (AMD EPYC).", "Together these used 18 vCPU-hours."]}}